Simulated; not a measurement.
{"material": "amorphous W₇₁Al₂₉", "nominal_atomic_percent": {"Al": 29.0, "W": 71.0}, "how_its_cells_were_made": "The learned potential PET-MAD-S 1.6 cooled 6 melts of about 99 atoms (starting temperature 3200 to 3500 K) at 35 to 120 K/ps, with its pressure corrected to DFT's, to 45% of their starting temperature, and then to 300 K in a few ps. VASP, in r²SCAN at one k-point, without spin, then relaxed each glass's atoms and volume at 0 K. So fast a quench leaves more disorder than a real glass has, and the composition may really crystallise or unmix.", "cell": "Number 3 of 5. One cell's values scatter about the glass's.", "atoms_in_the_cell": {"Al": 28, "W": 69}, "structure": {"method": "A learned potential's quench, relaxed in r²SCAN by VASP.", "cubic_cell_side_angstrom": 11.556, "positions_angstrom": {"Al": [[5.27, 10.47, 7.72], [6.88, 6.73, 1.22], [11.01, 10.1, 0.43], [2.28, 5.67, 1.55], [10.86, 4.97, 9.02], [3.44, 8.67, 8.7], [0.51, 0.49, 2.35], [6.5, 9.22, 5.62], [5.93, 0.24, 0.81], [10.5, 2.22, 5.88], [8.06, 9.61, 7.83], [11.19, 5.08, 2.05], [4.28, 10.66, 2.4], [2.03, 4.99, 8.92], [10.26, 7.16, 3.79], [0.34, 0.47, 8.14], [2.29, 10.27, 4.27], [2.86, 11.47, 8.8], [7.34, 4.23, 0.33], [6.52, 10.53, 10.18], [4.87, 1.51, 7.24], [11.21, 9.66, 3.13], [2.29, 7.88, 3.48], [2.91, 3.95, 5.06], [7.46, 5.02, 5.02], [0.52, 2.91, 10.06], [4.34, 6.09, 9.09], [10.98, 6.4, 6.43]], "W": [[10.81, 7.94, 10.39], [0.61, 8.52, 5.41], [6.73, 5.34, 7.62], [10.73, 9.31, 7.48], [7.95, 2.51, 4.39], [1.09, 2.92, 1.2], [10.35, 1.13, 0.37], [9.08, 6.87, 8.6], [9.8, 2.1, 8.81], [8.17, 8.53, 10.54], [7.81, 2.01, 1.82], [3.81, 10.32, 11.09], [6.32, 9.27, 1.2], [0.56, 5.44, 11.19], [9.35, 4.42, 6.98], [10.23, 2.57, 2.71], [0.88, 7.28, 8.46], [7.3, 2.86, 6.96], [8.31, 7.26, 6.18], [3.45, 3.52, 2.52], [4.73, 5.41, 0.38], [2.36, 6.28, 6.39], [9.15, 9.5, 4.98], [0.82, 2.87, 4.06], [1.94, 9.91, 1.4], [5.44, 1.43, 3.12], [1.2, 0.53, 10.95], [6.15, 7.91, 8.03], [7.71, 1.67, 10.79], [7.36, 7.5, 3.7], [7.02, 10.71, 3.28], [9.1, 8.45, 1.71], [6.15, 4.33, 2.74], [8.43, 10.87, 0.69], [2.72, 2.48, 8.59], [3.81, 8.61, 6.03], [8.63, 5.09, 2.49], [8.34, 4.14, 9.48], [9.55, 10.9, 9.75], [7.08, 0.29, 5.71], [4.15, 5.95, 3.46], [1.08, 9.75, 9.71], [9.97, 3.64, 0.06], [0.86, 3.98, 6.73], [1.86, 10.05, 6.97], [5.32, 2.72, 0.62], [2.98, 3.65, 11.08], [10.27, 4.53, 4.54], [2.32, 1.2, 6.2], [5.32, 3.05, 5.05], [0.07, 11.36, 5.29], [4.16, 4.14, 7.27], [3.27, 1.06, 0.99], [5.63, 3.61, 9.59], [6.82, 6.12, 10.17], [9.3, 6.11, 11.51], [7.25, 0.77, 8.41], [3.78, 7.96, 1.33], [2.76, 1.18, 3.58], [9.52, 0.19, 3.62], [4.77, 1.11, 10.04], [5.26, 8.09, 10.62], [4.99, 8.54, 3.6], [9.48, 0.07, 6.86], [1.15, 5.68, 4.18], [4.59, 11.23, 5.12], [0.35, 7.66, 1.43], [5.36, 6.6, 5.82], [2.35, 7.33, 10.79]]}}, "density": {"method": "The volume that VASP's r²SCAN gave after the learned potential's quench.", "known_error": "Against 31 measured amorphous metals it was 3% high on average, and its root-mean-square error in a change was 9%.", "g_per_cm3": 14.5}, "resistivity": {"method": "Calculated by the Kubo–Greenwood formula, in r²SCAN without spin, by our plane-wave PAW DFT code, at 500 eV on a shifted 3×3×3 mesh. The formula's delta function is broadened to a half-width of 0.1 eV at 1/e of its height. The conductivity is averaged over the axes. The structure is VASP's relaxed one, with no thermal motion, so the temperature enters only by the Fermi function. Spin–orbit coupling, localisation beyond the cell, and a real sample's impurities, voids and surfaces are left out.", "known_error": "It narrowly missed our bar on 93 measured amorphous metals with under 40% of Mn, Fe and Co. It was about 10% low on average, and the root-mean-square error of the logarithm was 26% (32% among films), against 53% for one constant. By a split made afterwards, the 71 that are based on transition metals give 21% against 28%, with 83% of clearly different pairs in the right order, where our bar is 85%. All ten that measure over 300 µΩ cm came out at 0.4 to 0.7 of that. Only one of the 93 held nitrogen, and none was a boride or phosphide of an early transition metal.", "cautions": ["Some of these results are doubtful; see the notes after them."], "at_300_k_microohm_cm": 171.0, "at_other_broadenings_microohm_cm": {"0.05 eV": 176.0, "0.2 eV": 166.0, "0.4 eV": 159.0}, "notes_on_the_results": {"cautions": ["In this cell, the program found no broadening at which the conductivity is level at 300 K.", "Among the checked alloys that were calculated at 100 to 200 µΩ cm, one constant did as well as this method (22%), so a small difference from another such alloy may not be real."]}}, "density_of_states": {"method": "Our sums over the same levels, in r²SCAN without spin, by our plane-wave PAW DFT code, each broadened by exp(−x²/s²) with s = 0.15 eV, and counting both spins.", "known_error": "It wasn't checked against measurements. A measured Sommerfeld coefficient is larger than the bare one, by the electrons' coupling to vibrations and spins.", "at_the_fermi_level_per_ev_and_atom": 0.55}, "run_times": ["r²SCAN ground state and Kubo–Greenwood sums in our DFT code (97 atoms): 177 s on 16 vCPUs (AMD EPYC)."]}